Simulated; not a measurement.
{"formula": "TiF3", "space_group": "Cmmm", "property": "quasiparticle band gap", "method": {"name": "G₀W₀ from r²SCAN, without phonons or spin–orbit coupling, but for the values that name the coupling", "program": "VASP 6.6.1", "known_error": "In our tests on 16 magnetic insulators of 3d metals, G₀W₀ from r²SCAN missed the measured gap, mostly an optical one, by 0.35 eV on average and by 1.1 at worst, and was usually too narrow, but in one more, which r²SCAN leaves nearly without a gap, it was 2.3 eV too narrow. Our tests of G₀W₀ on magnets broadened the response by 0.4 eV, and not by 0.1 as here, and didn't use VASP's spectral method."}, "notes": ["The d orbitals of Ti are filled as in the ground state, but neither r²SCAN nor G₀W₀ has a U.", "Whether the gap is direct is judged in the zone of the magnetic cell, which is twice as large as the crystal's primitive cell and folds its bands.", "VASP gives the quasiparticle levels, in the ground state's magnetic order, and our own scripts extrapolate them in k-points and basis and interpolate them between k-points.", "The remaining notes are on the crystal's structure and ground state.", "r²SCAN+U can choose the wrong magnetic order, or give one to a crystal that really has none.", "A U can give moments to a compound with one d electron that really has none, as it does the metal SrVO₃, and VO₂, whose ions really pair.", "With a U, an order of the d orbitals can distort a crystal far more than it really does."], "caution": "Some of these results are doubtful; see the notes after them.", "structure": {"cell": {"a": 5.422, "b": 5.707, "c": 3.971}, "sites": [["Ti", "2a", 0, 0, 0], ["F", "2d", 0, 0, 0.5], ["F", "4e", 0.25, 0.25, 0]], "relaxed_in": "r²SCAN+U (U = 1.4 eV on Ti)", "starting_structure": "a calculated one from the Materials Project"}, "values": {"band_gap_eV": 2.28, "gap_type": "indirect, but nearly direct", "least_direct_gap_eV": 2.31, "numerical_error_eV": 0.17, "band_gap_with_spin_orbit_eV": 2.28, "band_gap_in_r²SCAN_eV": 0.29, "quasiparticle_weight_at_valence_top": 0.56, "quasiparticle_weight_at_conduction_bottom": 0.61}, "ground_state": {"method": "r²SCAN+U", "program": "our DFT code", "energy_above_hull_meV_per_atom": 19, "band_gap_eV": 1.41, "magnetic_order": "antiferromagnetic"}, "notes_on_the_results": {"notes": ["Other k-points, in another valley or along a flat band, lie so near an edge in energy that whether the gap is direct is too close to tell.", "By their charge within the atoms' spheres, the states at the top are 79% Ti d and 11% F p, and those at the bottom 82% Ti d. In these runs r²SCAN's own gap is 0.29 eV. The electrons' permittivity ε∞, in the RPA on r²SCAN's orbitals, is 2.9 on the finest mesh. The quasiparticles' weights Z are 0.56 at the top and 0.61 at the bottom.", "Convergence: meshes of 4, 16 and 27 k-points, with the screening and the empty bands cut off at 100 eV, put the two edge states 2.28 eV apart. Extrapolating the mesh changes that by −0.09 eV, and extrapolating the basis by +0.10 eV. These steps are numerical, and only their sum is G₀W₀'s gap. The basis's effect was found on a coarse mesh, with cutoffs of up to 400 eV, and carried to these states by a fit on their orbitals. The gap's numerical error is about ±0.17 eV, mostly from the k-mesh.", "With spin–orbit coupling and the spins along c, the gap is 2.28 eV. The shifts are those of like states in self-consistent r²SCAN+U, at the edges' k-points and others near them in energy. That run has a U of 4 eV, starts from the collinear filling of the d orbitals, and tries no other.", "So narrow a gap in r²SCAN screens too strongly, and one step of GW from it is unreliable.", "The main G₀W₀ runs broaden the response by 0.1 eV, on 512 frequencies, and find the self-energy by VASP's spectral method, with their GW step on an unpatched build. Those for the basis's effect, of which only the differences are used, broaden it by 0.4 eV, on 128, without that method. The numerical error has no term for either broadening, which can leave the gap too wide where the starting gap is narrow.", "The numerical error leaves out that of the integral over frequency in the basis's runs, which is least accurate for empty d levels.", "The remaining notes are on the crystal's structure and ground state.", "The crystal's relaxation began in space group Pm-3m with 4 atoms in the primitive cell, and didn't keep that symmetry.", "The crystal lies 19 meV per atom above another structure of this formula, one from the Materials Project in space group C2/c."]}, "run_times": {"this_property": ["Our DFT code, r²SCAN+U single point with band energies (8 atoms, 300 k-points, bands at 8 k-points, spin-polarised): 10 s on 4 vCPUs (AMD EPYC)."]}}